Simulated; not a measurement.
{"formula": "CaCuMg14O16", "space_group": "Pmmm", "property": "magnetic ground state among collinear orders", "method": {"name": "r²SCAN+U (U = 3 eV on Cu)", "program": "dft", "known_error": "It can choose the wrong order, or give one to a crystal that really has none, and on three antiferromagnets of divalent Cu in our tests, r²SCAN with a U made the strongest coupling 1.3 to 1.9 times the measured one. Its competing phases and elements may have used any of our builds. Put on one zero, their energies agreed within 0.13 meV per atom in nine of ten, but about one magnetic run in fifty ended in another state."}, "notes": ["The moments are spins alone, and a site's is that within a sphere whose radius is about 0.4 of its atom's shortest bond.", "A label such as O6 counts that element's sites, in the structure's order.", "In our tests on ten oxides and oxychlorides of divalent Cu, the gap in r²SCAN with a U missed measured ones by 0.4 eV on average, and was from 1.0 too narrow to 0.4 too wide.", "With a U, an order of the d orbitals can distort a crystal far more than it really does."], "caution": "Some of these results are doubtful; see the notes after them.", "values": {"magnetic_order": "antiferromagnetic", "kind_of_order_is_decided_in_this_method": true, "net_moment_μB_per_formula_unit": 0.0, "site_moments_μB": {"Cu": [0.7, -0.7], "O6": [0.08, -0.08]}, "list_of_orders": [{"order": "spins opposed in all of the Cu–Cu pairs at 4.28 Å, none at 8.44 Å and all at 8.53 Å", "energy_meV_per_magnetic_atom": -4.5}, {"order": "the ground state's order (spins opposed in all of the Cu–Cu pairs at 4.28 Å, none at 8.44 Å and none at 8.53 Å)", "energy_meV_per_magnetic_atom": -4.5}, {"order": "spins opposed in all of the Cu–Cu pairs at 4.28 Å, all at 8.44 Å and none at 8.53 Å", "energy_meV_per_magnetic_atom": -4.5}, {"order": "spins opposed in all of the Cu–Cu pairs at 4.28 Å, all at 8.44 Å and all at 8.53 Å", "energy_meV_per_magnetic_atom": -4.4}, {"order": "parallel spins", "energy_meV_per_magnetic_atom": 0}]}, "structure": {"cell": {"a": 4.276, "b": 8.442, "c": 8.538}, "sites": [["Ca", "1a", 0, 0, 0], ["Cu", "1g", 0, 0.5, 0.5], ["Mg", "1c", 0, 0, 0.5], ["Mg", "1e", 0, 0.5, 0], ["Mg", "2o", 0.5, 0.256, 0], ["Mg", "2p", 0.5, 0.2542, 0.5], ["Mg", "2s", 0.5, 0, 0.2562], ["Mg", "2t", 0.5, 0.5, 0.2503], ["Mg", "4u", 0, 0.2558, 0.2521], ["O", "1b", 0.5, 0, 0], ["O", "1d", 0.5, 0, 0.5], ["O", "1f", 0.5, 0.5, 0], ["O", "1h", 0.5, 0.5, 0.5], ["O", "2m", 0, 0.2626, 0], ["O", "2n", 0, 0.2588, 0.5], ["O", "2q", 0, 0, 0.2653], ["O", "2r", 0, 0.5, 0.2434], ["O", "4v", 0.5, 0.2501, 0.251]], "relaxed_in": "r²SCAN+U (U = 3 eV on Cu)", "starting_structure": "a calculated one from the Alexandria database"}, "ground_state": {"method": "r²SCAN+U", "program": "dft", "energy_above_hull_meV_per_atom": 50}, "notes_on_the_results": {"notes": ["By their coarse meshes of k-points, the list's energies can be several meV off.", "The crystal's relaxation began in space group P4/mmm with 32 atoms in the primitive cell, and didn't keep that symmetry.", "Another structure of this formula, one from the Materials Project in space group Pmmm too but with its atoms arranged differently, lies 6 meV per atom below the crystal.", "Spins are opposed in all of the Cu–Cu pairs at 4.28 Å. The spins form alternating (100) layers, 4.3 Å apart. In the usual tetragonal axes of the undistorted crystal, they are (001) layers. The pairs that O bridges at over 140° are Cu–O–Cu at 4.28 Å (180°), all opposed.", "This is the lowest state found from nine collinear starts. The list's distances and energies, per Cu, are from rougher runs with fewer k-points, on the structure relaxed from parallel spins. With the two compared states relaxed and with the full k-points, this state lies 5.4 meV per Cu below parallel spins. The list leaves out further states, from −0.1 up.", "The electrons with a U may settle in several states, and this is the lowest that a search found in this cell. The orbitals with a U have less symmetry than the starting structure, and the atoms were free to follow. A run that starts from free atoms' orbitals, with high parallel spins, ends instead in a metal. That lies 4 meV per atom above the lowest state that a search of the orbitals finds, with both on a starting guess that a learned potential had relaxed and DFT hadn't."]}}